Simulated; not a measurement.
{"formula": "Ga", "space_group": "Cmcm", "property": "plasma frequency and Fermi velocity", "method": {"name": "r²SCAN", "program": "The DFT code and BoltzTraP2 26.3.1", "known_error": "In our tests on 28 metals, its plasma frequencies missed the measured ones by 13% in the median and were mostly too high, most of all in the magnets Fe and FeSn, at 1.7 and 2.6 times the measured."}, "notes": ["BoltzTraP2 interpolated the bands from 847 irreducible k-points. The sums over the Fermi surface are at 300 K, without spin–orbit coupling. The plasma frequency is Drude's, unscreened. All electrons are taken to have one mean free path λ, which isn't calculated. Correlations that make electrons heavier are left out."], "caution": "The crystal's structure or ground state is in some doubt; see the notes after the results.", "structure": {"cell": {"a": 2.737, "b": 7.925, "c": 3.344}, "sites": [["Ga", "4c", 0, 0.1338, 0.25]], "relaxed_in": "r²SCAN", "starting_structure": "a calculated one from the Materials Project"}, "values": {"plasma_frequency_eV": 10.66, "rms_fermi_velocity_1e5_m_per_s": 16.0, "resistivity_times_mean_free_path_1e-16_ohm_m2": 7.23, "lowest_plasma_frequency_eV": 9.61, "highest_plasma_frequency_eV": 12.14, "resistivity_times_mean_free_path_along_best_axis_1e-16_ohm_m2": 5.63, "resistivity_times_mean_free_path_along_worst_axis_1e-16_ohm_m2": 8.61}, "ground_state": {"method": "r²SCAN", "program": "dft", "energy_above_hull_meV_per_atom": 81, "magnetic_order": "none"}, "notes_on_the_results": {"notes": ["The plasma frequency is 12.14 eV along c, 10.06 along b and 9.61 along a, with a root mean square of 10.66. On their own k-mesh, these sums have 0.31 states per eV and atom at the Fermi level.", "The resistivity times λ is 5.63 × 10⁻¹⁶ Ω m² along c, 8.25 along b and 8.61 along a, with a harmonic mean of 7.23.", "The remaining notes are on the crystal's structure and ground state.", "Another structure of this formula, a measured one (COD 9008085) in space group Cmce, lies 80 meV per atom below the crystal."]}, "run_times": {"this_property": ["r²SCAN single point with band energies, 3 runs (2 atoms, 1,200 k-points): from 7 s (bands at 318 k-points) to 8 s (bands at 847 k-points) on 4 vCPUs (AMD EPYC), summing to 22 s.", "BoltzTraP2, band interpolation and Boltzmann transport, 2 runs (2 atoms): 8 s (4 bands, 318 irreducible k-points) and 10 s (5 bands, 847 irreducible k-points) on 4 vCPUs (Intel Xeon).", "Together these used 2.7 vCPU-minutes."]}}